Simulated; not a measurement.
{"formula": "Cu3TaSe4", "space_group": "P-43m", "property": "infrared spectrum", "method": {"name": "r²SCAN, from the harmonic vibrations at Γ and the Born charges", "program": "dft", "known_error": "In our tests of r²SCAN on 200 measured infrared and Raman lines of 41 crystals, half of the frequencies were within 1.6% and nine in ten within 7%, soft ones worst, but no intensity was compared with a measurement."}, "notes": ["By symmetry, the optical modes are A1 + E, seen in Raman spectra alone; 4T2, seen in both Raman and infrared spectra; and 2T1, seen in neither.", "Only a few kinds of bond are examined in naming a mode's motion, so it may also stretch others.", "The lines are at their harmonic, transverse frequencies. Stability away from Γ wasn't calculated. Intensities are areas, averaged over directions and for a mole of the formula as it's written. A relative one has the largest as 100, and is null where symmetry forbids the line. Only the main shares of the kinetic energy are given.", "The values leave out spin–orbit coupling.", "The remaining notes are on the crystal's structure and ground state.", "r²SCAN puts Cu's and Ag's filled d levels too high, so such a compound's gap is typically 0.6 to 1.1 eV too narrow, and can close."], "structure": {"cell": {"a": 5.669}, "sites": [["Cu", "3c", 0, 0.5, 0.5], ["Ta", "1b", 0.5, 0.5, 0.5], ["Se", "4e", 0.2513, 0.2513, 0.2513]], "relaxed_in": "r²SCAN", "starting_structure": "a calculated one from the Materials Project"}, "values": {"infrared_active_lines": 4, "strongest_line_cm-1": 280, "its_intensity_km_per_mol": 172, "total_intensity_km_per_mol": 189, "highest_polar_longitudinal_frequency_cm-1": 284, "lines": [{"frequency_cm-1": 75, "symmetry": "T1", "relative_intensity": null, "raman_active": false, "kinetic_energy": "Cu 61%, Se 39%"}, {"frequency_cm-1": 119, "symmetry": "T2", "relative_intensity": 0, "raman_active": true, "kinetic_energy": "Ta 39%, Se 30%, Cu 30%"}, {"frequency_cm-1": 139, "symmetry": "T2", "relative_intensity": 1, "raman_active": true, "kinetic_energy": "Cu 79%, Se 21%"}, {"frequency_cm-1": 170, "symmetry": "E", "relative_intensity": null, "raman_active": true, "kinetic_energy": "Se 100%"}, {"frequency_cm-1": 171, "symmetry": "T1", "relative_intensity": null, "raman_active": false, "kinetic_energy": "Se 61%, Cu 39%", "motion": "stretches Cu–Se"}, {"frequency_cm-1": 185, "symmetry": "T2", "relative_intensity": 7, "raman_active": true, "kinetic_energy": "Cu 56%, Se 44%", "motion": "stretches Cu–Se"}, {"frequency_cm-1": 248, "symmetry": "A1", "relative_intensity": null, "raman_active": true, "kinetic_energy": "Se 100%", "motion": "stretches Ta–Se"}, {"frequency_cm-1": 280, "symmetry": "T2", "relative_intensity": 100, "raman_active": true, "kinetic_energy": "Se 59%, Ta 34%", "motion": "stretches Ta–Se"}]}, "ground_state": {"method": "r²SCAN", "program": "dft", "energy_above_hull_meV_per_atom": 0, "magnetic_order": "none"}, "notes_on_the_results": {"notes": ["The Born charges, as means over directions and each element's atoms, are 0.31 for Cu, 1.75 for Ta and −0.67 for Se. A line's dipole needn't follow from the mean Born charges, since their principal values run from −1.55 to −0.23 for Se. A flat surface's strongest phonon polariton, at which the permittivity is −1, lies at 284 cm⁻¹."]}, "run_times": {"this_property": ["r²SCAN DFPT Γ-point phonons, permittivity and Born charges with their ground state (8 atoms, 5×5×5 k-mesh, further k-points of its own for the field's response): 26 s on 16 vCPUs (AMD EPYC)."]}}